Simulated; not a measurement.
{"formula": "KFeO2", "space_group": "Pbca", "property": "relaxed structure and ground state", "method": {"name": "AM05", "program": "VASP 6.6.1", "in_general": "The crystal is relaxed with density functional theory in VASP, a plane-wave PAW code, using AM05, a GGA functional, with spin. DFT starts from a learned potential's guess (PET-MAD or PET-OMat) where that lies near the starting structure, and from the starting structure too where the guess goes far. A few collinear magnetic orders are tried wherever a moment survives, and the relaxation keeps the starting symmetry unless such an order lowers it. All this is at 0 K, for perfectly ordered crystals, without zero-point energy, spin–orbit coupling, a Hubbard U or long-range dispersion forces. VASP gives the energies, forces and stresses, and our own optimiser moves the atoms and the cell, with the stress corrected for the finite cutoff."}, "values": {"volume_Å3_per_atom": 15.48, "density_g_per_cm3": 3.4, "band_gap_eV": 1.57, "least_direct_gap_eV": 1.57, "magnetic_order": "antiferromagnetic", "net_spin_moment_μB_per_formula_unit": 0.0, "largest_atomic_spin_moment_μB": 3.1}, "structure": {"cell": {"a": 5.604, "b": 11.208, "c": 15.779}, "sites": [["K", "8c", 0.1628, 0.2317, 0.1876], ["K", "8c", 0.2576, 0.0072, 0.5645], ["Fe", "8c", 0.1929, 0.2344, 0.4377], ["Fe", "8c", 0.2354, 0.5102, 0.8123], ["O", "8c", 0.0728, 0.5221, 0.2208], ["O", "8c", 0.1215, 0.7223, 0.0294], ["O", "8c", 0.1942, 0.5874, 0.4027], ["O", "8c", 0.2246, 0.1653, 0.8464]], "relaxed_in": "AM05", "starting_structure": "a measured one from the Crystallography Open Database", "before_relaxation": {"space_group": "Pbca", "cell": {"a": 5.577, "b": 11.227, "c": 15.89}, "sites": [["K", "8c", 0.184, 0.238, 0.18], ["K", "8c", 0.242, 0.008, 0.572], ["Fe", "8c", 0.215, 0.237, 0.435], ["Fe", "8c", 0.243, 0.506, 0.817], ["O", "8c", 0.068, 0.519, 0.216], ["O", "8c", 0.091, 0.711, 0.017], ["O", "8c", 0.157, 0.584, 0.404], ["O", "8c", 0.218, 0.169, 0.839]]}}, "measured": ["Measured at an unlisted temperature: a = 5.577 Å, b = 11.227 Å and c = 15.890 Å (Tomkowicz and Szytuła, Journal of Physics and Chemistry of Solids 38, 1117, 1977; COD 1530885). The relaxed volume is 0.4% smaller. In the measured cell, the relaxed fractional coordinates put every atom within 0.29 Å of its measured place. One K atom's 2 nearest K in the measured crystal lie at a mean of 3.31 Å, and in the relaxed one the same atoms lie at a mean of 3.45 Å. One K atom's nearest Fe in the measured crystal lies at 3.19 Å, and in the relaxed one those two lie 3.29 Å apart. Either the calculation or the measurement may be at fault, since published coordinates are often much less sure than the cell."], "notes_on_the_results": {"notes": ["Relaxed KFeO₂: space group Pbca, 64 atoms in the primitive cell, 15.48 Å³ per atom, 3.40 g/cm³", "Neighbours: K1 has 8 O at 2.77 to 3.40 Å, 2 Fe at 3.29 and 3.37 Å and 3 K (1 at 3.34 and 2 at 3.43 Å) [2 more O at 3.81 to 3.84 Å]. K2 has 8 O (4 at 2.70 to 2.74 and 4 at 3.16 to 3.54 Å), 3 Fe (1 at 3.26, 1 at 3.38 and 1 at 3.44 Å) and 2 K at 3.34 and 3.40 Å [2 more O at 3.75 to 3.83 Å]. Fe1 and Fe2 have 4 O at 1.83 to 1.85 Å [FeO₄ tetrahedron, angles 106 to 114°]. O1 has 2 Fe at 1.84 Å (137° apart) and 4 K at 2.70 to 3.34 Å. O2 has 2 Fe at 1.84 and 1.85 Å (138° apart) and 3 K (1 at 2.74, 1 at 2.77 and 1 at 3.16 Å). O3 has 2 Fe at 1.84 and 1.85 Å (133° apart) and 4 K (2 at 2.72, 1 at 2.94 and 1 at 3.37 Å). O4 has 2 Fe at 1.83 and 1.84 Å (145° apart) and 4 K (2 at 2.77 to 2.78 and 2 at 3.40 to 3.46 Å). The shortest Fe–Fe distance is 3.39 Å.", "DFT ends in this structure both from the starting structure and from a learned potential's guess.", "Elemental O couldn't be calculated in AM05, so there is no formation energy.", "Magnetism: antiferromagnetic, with no net moment. Spins are opposed in all of the Fe1–Fe2 pairs at 3.39 Å and in all of the Fe2–Fe2 pairs at 3.42 Å. The spins form alternating (001) layers, 2.0 Å apart. The pairs that O bridges at over 140° are Fe–O–Fe at 3.50 Å (145°), all opposed. The moments within atomic spheres, whose radii are about 0.4 of each atom's shortest bond and so grow with it, are Fe1 ±3.10, Fe2 ±3.08 μB. A doubled cell would be over our limit of 80 atoms, so spins that are one cell apart were parallel in every start.", "This is the lowest state found from 15 collinear starts. On one structure close to the final one, rougher runs with fewer k-points give the states these energies in meV per Fe, by the share of pairs that are opposed: this order (all of Fe1–Fe2 at 3.39 Å, all of Fe2–Fe2 at 3.42 Å, all of Fe1–Fe1 at 3.44 Å and all of Fe1–Fe2 at 3.50 Å), −795; none of Fe1–Fe2 at 3.39 Å, all of Fe2–Fe2 at 3.42 Å, all of Fe1–Fe1 at 3.44 Å and all of Fe1–Fe2 at 3.50 Å, −635; all of Fe1–Fe2 at 3.39 Å, all of Fe2–Fe2 at 3.42 Å, all of Fe1–Fe1 at 3.44 Å and none of Fe1–Fe2 at 3.50 Å, −622; parallel, 0. With each relaxed and with the full k-points, this state lies 718 meV per Fe below parallel spins. The list leaves out further states, from −450 up. In the list, the state at 0 is a metal.", "Band gap (AM05): 1.57 eV, direct, at a point near k = (0.4, 0, 0). Here k is in the reciprocal axes of the conventional cell."]}, "run_times": {"this_calculation": ["The learned potential PET-OMat, first guess at the structure, which DFT may not use (64 atoms): 15 s on 4 vCPUs (AMD EPYC).", "VASP, AM05 single point, 30 runs (64 atoms): from 8.3 min (6 k-points, spin-polarised, light settings) to 95 min (48 k-points, spin-polarised) on 32 vCPUs, summing to 13 h.", "The learned potential PET-OMat, finite-difference Hessian to precondition DFT's relaxation, 5 runs (64 atoms): 16 to 21 s each on 4 vCPUs (AMD EPYC), summing to 93 s.", "VASP, AM05 relaxation, 5 runs (64 atoms, spin-polarised): from 70 min (6 k-points, 6 steps) to 6.5 h (8 k-points, 16 steps) on 32 vCPUs (AMD EPYC), summing to 15 h.", "VASP, AM05 single point with band energies (64 atoms, 30 k-points, bands at 52 k-points, spin-polarised): 4.3 h on 32 vCPUs (AMD EPYC).", "Together these used 1028 vCPU-hours."]}}